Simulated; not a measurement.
{"title": "H₂O replacing Cl on (*O)₃SiCl, on α-cristobalite SiO₂(101) with 4.9 Cl per nm²", "sort": "exchange of an end group", "process": "chemical etching, by neutral molecules or atoms in a vacuum, with no ions, light or solvent", "equation": "(*O)₃SiCl + H₂O(g) → (*O)₃Si(OH) + HCl(g)", "notation": "A star marks an atom that is bound to the rest of the solid, a dot a dangling bond, and (g) one molecule or atom in the gas.", "surface": "α-cristobalite SiO₂(101) with 4.9 Cl per nm².", "molecules": ["H₂O, water"], "series": [{"series": "A molecule breaks one of a surface atom's bonds (the proton's relay: none; the surface: α-cristobalite SiO₂(101) with 4.9 Cl per nm²; the site: 1; the bond: to Cl; the atom's end groups: Cl; the atom's bonds to the solid: 3)", "what_changes": "the etchant", "here": "H₂O"}, {"series": "A molecule breaks one of a surface atom's bonds (the etchant: H₂O; the proton's relay: none; the atom's end groups: Cl; the atom's bonds to the solid: 3; the kind of bond: an end group's)", "what_changes": "the surface and its site", "here": "α-cristobalite SiO₂(101) with 4.9 Cl per nm²; site 1; (*O)₃SiCl; bond to Cl"}], "method": {"slab": "The slab was cut from the bulk crystal, with two sheets of tetrahedra. Its lowest layers are held at the bulk's places, and their cut bonds are capped with H. Its top was annealed with the learned potential PET-MAD-S 1.6, and r²SCAN+rVV10 then chose among several forms. For this record DFT relaxed all but the 40 held atoms of the slab's 104 (Si₃₂H₈O₅₆Cl₈), in a periodic cell of 12.86 by 12.86 Å at 99° (1.63 nm²) that is 25 Å high.", "dft": "Plane-wave PAW DFT, with a cutoff of 540 eV (around which the plane waves fade out), the Γ point alone, Gaussian smearing of 0.01 eV and a dipole correction. Each gas is one molecule in a box, at the same cutoff. Structures were converged on r²SCAN+rVV10's own forces, to 0.03 eV/Å unless a doubt says otherwise, by our optimiser, in which a learned potential only chooses the next point. Each energy is then a single point with a search for lower electronic states, magnetic ones included. The values in HSE06-D3(BJ), rev-vdW-DF2, RPBE and ωB97M-V are such single points on r²SCAN+rVV10's structures, and not those methods' own minima or saddles. RPBE has no dispersion term, so can put a state that dispersion binds, as it does a large adsorbed molecule, far too high.", "search": "Paths were searched with the potential PET-MAD (PET-MAD-S 1.6, learned from r²SCAN without spin), with D3(BJ) added. From 1 choice of reacting atoms it relaxed 112 poses with the bonds half made, tried to climb from 16 of them to saddles, and drove the bonds from 10 other starts, and found 26 paths, repeats included. 4 of the lowest paths were then tried in DFT. The record gives one that runs downhill from the gas if there is one, and otherwise the lowest, preferring those without side reactions. Each saddle has a negative curvature in DFT, and was followed down on both sides. A lower path, or another reaction altogether, may exist. Any barrier between the gas and the path's start wasn't searched for in DFT. Beside those counts, a second search from 40 new starts, with another learned potential, offered DFT one further path. The path that is given came from it. The lowest product was also sought by a second search, from new starts.", "clusters": "A value “on a cluster” is the slab's in ωB97M-V, plus the named method's less ωB97M-V's on H5ClO4Si, which is cut from each structure around the reacting atoms, with H on its 3 cut bonds. A gas is its own cluster. Those runs are the DFT code's, all-electron and scalar-relativistic, with the functionals in x2c-TZVPPall with added diffuse functions, and with no counterpoise correction. CCSD(T) is on restricted Hartree–Fock orbitals, with a frozen core and frozen natural orbitals, in x2c-TZVPPall, and MP2 adds the step to x2c-QZVPPall with diffuse functions, without extrapolating. Whatever the cluster leaves out, such as most of a molecule's binding by dispersion, stays the hybrid's. As a test of the cut, the change from r²SCAN+rVV10 to ωB97M-V in the barrier differs by 0.01 eV between cluster and slab, or 1% of that value.", "zero_point_terms": "They are harmonic, from the vibrations of 8 atoms at and around the reacting bonds, with all the others held.", "warnings": "The optimiser's points go through the program's interface for dynamics, which can warn of a trajectory's energy whenever the search jumps to an unrelated structure. A real change of electronic state at a given structure shows against its single point, and is then listed as a doubt."}, "known_errors": ["Where 17 saddles from the same search were set against experiments, mostly for small molecules on silicon and metals, r²SCAN+rVV10's energy from the gas was off by 0.38 eV on average (70% of their mean size), and too low in 16. Against seven measured activation energies of eliminations from silanes, halodisilanes and germanes in the gas, r²SCAN+rVV10 with zero-point terms was off by 0.18 eV on average (8%), and missed our mark on the changes between like reactions (0.28 eV off, or about 100% of their mean size). On those molecules ωB97M-V (7%) and CCSD(T) (5%) met our marks. The highest step of one atom's removal didn't predict the measured activation energies of eight whole etches of Si and SiO₂, and missed our mark. Three of those, all by halogens or their atoms, had a stage for which no path to a stable product was found, and the other five were off by 0.8 eV on average (about 80%).", "In a random 44 steps with a whole barrier, a harder search from another seed moved that by a mean 0.04 eV (3%), and lowered no highest saddle by over 0.05 eV, but in two it found only a barrier 0.3 or 0.5 eV (5 or 48%) higher. Of eight with a partial or stray path, it lowered one by 1.05 eV (75% of those barriers' mean). Of 11 with no barrier, it gave a saddle in one. ", "Energies are electronic ones, extrapolated to no smearing, with no zero-point, thermal or entropy terms and no spin–orbit coupling. They hold for this slab and coverage, and the slab's size wasn't varied for this case."], "doubts": ["Some of these results are doubtful; see the notes after them."], "reacting_bonds": {"mechanism_searched": "The reacting Si atom gains OH, and the Cl atom from which it parts gains H.", "site_and_mechanism": "directly", "bonds_to_form": ["Si81–O105", "Cl101–H106"], "bonds_to_break": ["O105–H106", "Si81–Cl101"]}, "outcome": "One saddle was found on the path.", "values": [{"quantity": "barrier", "definition": "The energy of the saddle less that of the adsorbed complex. The path itself starts 0.75 eV above the latter, and no barrier between those two was calculated.", "eV": {"r²SCAN+rVV10": 0.85, "CCSD(T) on a cluster": 1.05, "HSE06-D3(BJ)": 0.86, "rev-vdW-DF2": 0.8, "RPBE": 0.9, "ωB97M-V": 0.96}, "agreement": "The slab's 4 methods with dispersion span 0.16 eV, or 19% of r²SCAN+rVV10's value.", "zero_point_term_to_add_eV": {"r²SCAN+rVV10": -0.04}}, {"quantity": "saddle's energy from the gas", "definition": "The energy of the saddle less that of the reactants apart. It's negative where the saddle lies below the gas's level.", "eV": {"r²SCAN+rVV10": 0.55, "CCSD(T) on a cluster": 0.78, "HSE06-D3(BJ)": 0.65, "rev-vdW-DF2": 0.6, "RPBE": 1.11, "ωB97M-V": 0.67}, "agreement": "The slab's 4 methods with dispersion agree on the sign, and span 0.12 eV, or 22% of r²SCAN+rVV10's value. RPBE, without dispersion, has the same sign as r²SCAN+rVV10.", "zero_point_term_to_add_eV": {"r²SCAN+rVV10": 0.02}}, {"quantity": "reverse barrier", "definition": "The energy of the saddle less that of the path's end.", "eV": {"r²SCAN+rVV10": 1.01, "CCSD(T) on a cluster": 1.23, "HSE06-D3(BJ)": 1.04, "rev-vdW-DF2": 1.0, "RPBE": 1.2, "ωB97M-V": 1.1}, "agreement": "The slab's 4 methods with dispersion span 0.10 eV, or 10% of r²SCAN+rVV10's value.", "zero_point_term_to_add_eV": {"r²SCAN+rVV10": 0.02}}, {"quantity": "largest rise", "definition": "Each method's own largest rise from one state to a later one, between the reactants and the products, among the states that it calculated. In r²SCAN+rVV10 it's from the adsorbed complex to the saddle.", "eV": {"r²SCAN+rVV10": 0.85, "CCSD(T) on a cluster": 1.05, "HSE06-D3(BJ)": 0.86, "rev-vdW-DF2": 0.8, "RPBE": 1.11, "ωB97M-V": 0.96}, "agreement": "The slab's 4 methods with dispersion span 0.16 eV, or 19% of r²SCAN+rVV10's value.", "zero_point_term_to_add_eV": {"r²SCAN+rVV10": -0.04}}, {"quantity": "adsorption energy", "definition": "The energy of the adsorbed complex less that of the reactants apart. It's negative where the gas binds, before it reacts. Only places near the reacting sites were searched.", "eV": {"r²SCAN+rVV10": -0.29, "CCSD(T) on a cluster": -0.27, "HSE06-D3(BJ)": -0.21, "rev-vdW-DF2": -0.2, "RPBE": 0.21, "ωB97M-V": -0.29}, "agreement": "The slab's 4 methods with dispersion agree on the sign, and span 0.09 eV, or 31% of r²SCAN+rVV10's value. RPBE, without dispersion, has the opposite sign to r²SCAN+rVV10.", "zero_point_term_to_add_eV": {"r²SCAN+rVV10": 0.06}}, {"quantity": "reaction energy", "definition": "The energy of the products apart less that of the reactants apart. It's negative where the step releases energy. The surface after was relaxed from this path's end, and may not be in its lowest form.", "eV": {"r²SCAN+rVV10": -0.2, "CCSD(T) on a cluster": -0.22, "HSE06-D3(BJ)": -0.11, "rev-vdW-DF2": -0.17, "RPBE": -0.16, "ωB97M-V": -0.18}, "agreement": "The slab's 4 methods with dispersion agree on the sign, and span 0.09 eV, or 45% of r²SCAN+rVV10's value. RPBE, without dispersion, has the same sign as r²SCAN+rVV10.", "zero_point_term_to_add_eV": {"r²SCAN+rVV10": -0.05}}, {"quantity": "reaction energy before anything leaves", "definition": "The energy of the path's end less that of the reactants apart.", "eV": {"r²SCAN+rVV10": -0.46, "CCSD(T) on a cluster": -0.45, "HSE06-D3(BJ)": -0.38, "rev-vdW-DF2": -0.4, "RPBE": -0.09, "ωB97M-V": -0.43}, "agreement": "The slab's 4 methods with dispersion agree on the sign, and span 0.08 eV, or 17% of r²SCAN+rVV10's value. RPBE, without dispersion, has the same sign as r²SCAN+rVV10.", "zero_point_term_to_add_eV": {"r²SCAN+rVV10": 0.0}}, {"quantity": "desorption energy of what leaves", "definition": "The energy of the products apart less that of the path's end. It includes the surface's relaxation afterwards, and no barrier to it was searched for.", "eV": {"r²SCAN+rVV10": 0.26, "CCSD(T) on a cluster": 0.23, "HSE06-D3(BJ)": 0.27, "rev-vdW-DF2": 0.23, "RPBE": -0.07, "ωB97M-V": 0.24}, "agreement": "The slab's 4 methods with dispersion agree on the sign, and span 0.04 eV, or 15% of r²SCAN+rVV10's value. RPBE, without dispersion, has the opposite sign to r²SCAN+rVV10.", "zero_point_term_to_add_eV": {"r²SCAN+rVV10": -0.05}}], "rate_constants": {"about": "log₁₀ of rates in s⁻¹ over one saddle at one site, by harmonic transition-state theory. Each takes its method's energies, and r²SCAN+rVV10's quantum vibrations of the atoms that the zero-point terms cover, with those under 50 cm⁻¹ raised to that. The spread is that of the methods with dispersion. It isn't the whole error, since tunnelling, other paths, anharmonic motion and the other atoms' entropy are left out. None is given where a barrier is too low for the theory, or from a molecule that the method binds by under 3kT. They haven't been checked against measurements, and aren't rates of growth or etching.", "tables": [{"of": "From the gas over the saddle. It's for a free site and an ideal gas at 1 Torr, and holds while adsorbed molecules mostly desorb again. None is given where they would mostly fill the site.", "rates": [{"celsius": 25, "log10_per_second": {"r²SCAN+rVV10": -7.2, "CCSD(T) on a cluster": -11.0, "HSE06-D3(BJ)": -8.9, "rev-vdW-DF2": -8.0, "RPBE": -16.7, "ωB97M-V": -9.1}, "spread_in_decades": 3.8}, {"celsius": 250, "log10_per_second": {"r²SCAN+rVV10": -3.2, "CCSD(T) on a cluster": -5.4, "HSE06-D3(BJ)": -4.2, "rev-vdW-DF2": -3.7, "RPBE": -8.6, "ωB97M-V": -4.4}, "spread_in_decades": 2.2}, {"celsius": 600, "log10_per_second": {"r²SCAN+rVV10": -1.0, "CCSD(T) on a cluster": -2.3, "HSE06-D3(BJ)": -1.6, "rev-vdW-DF2": -1.3, "RPBE": -4.3, "ωB97M-V": -1.7}, "spread_in_decades": 1.3}]}, {"of": "From the adsorbed complex over the saddle. The molecule can desorb instead, so this doesn't rank gases by how readily they react.", "rates": [{"celsius": 25, "log10_per_second": {"r²SCAN+rVV10": -1.7, "CCSD(T) on a cluster": -5.1, "HSE06-D3(BJ)": -2.0, "rev-vdW-DF2": -0.9, "RPBE": null, "ωB97M-V": -3.6}, "spread_in_decades": 4.2}, {"celsius": 250, "log10_per_second": {"r²SCAN+rVV10": 3.8, "CCSD(T) on a cluster": 1.9, "HSE06-D3(BJ)": 3.7, "rev-vdW-DF2": null, "RPBE": null, "ωB97M-V": 2.8}}, {"celsius": 600, "log10_per_second": {"r²SCAN+rVV10": 6.7, "CCSD(T) on a cluster": null, "HSE06-D3(BJ)": null, "rev-vdW-DF2": null, "RPBE": null, "ωB97M-V": null}}]}, {"of": "Backwards from the path's end over the saddle. The molecule can desorb instead, so this doesn't rank gases by how readily they react.", "rates": [{"celsius": 25, "log10_per_second": {"r²SCAN+rVV10": -5.6, "CCSD(T) on a cluster": -9.3, "HSE06-D3(BJ)": -6.0, "rev-vdW-DF2": -5.4, "RPBE": null, "ωB97M-V": -7.0}, "spread_in_decades": 3.9}, {"celsius": 250, "log10_per_second": {"r²SCAN+rVV10": 1.7, "CCSD(T) on a cluster": -0.4, "HSE06-D3(BJ)": 1.5, "rev-vdW-DF2": 1.9, "RPBE": null, "ωB97M-V": 0.9}, "spread_in_decades": 2.3}]}]}, "notes": ["A separate search over sites and conformers found no product of this equation alone that lies more than 0.05 eV below this path's."], "states": {"about": "All of these are r²SCAN+rVV10's, unless a key names another method. An atom's number is its place in the cell, and a bonded neighbour is any atom within about 1.3 times the sum of the covalent radii, which at a saddle can be a mere contact. Energies count from the surface before the step, with any arriving gas far away. An imaginary wavenumber is from DFT's curvature along a direction that the optimiser's model gave, so its size is a lower limit. Stiff vibrations are the harmonic ones above 1300 cm⁻¹, of the atoms around the reacting bonds alone. A slab's gap and edges are those of the whole thin slab at its k-points, surface states and underside included, so they aren't the material's own. Where a molecule has no bound empty level, its LUMO is a state of its box. The dipole is the whole cell's, and is positive where its positive end is on top.", "in_order": [{"state": "the surface before the step", "is": "a minimum", "lengths_Å": {"Si81–Cl101": 2.01}, "bonded_neighbours_Å": {"Si81": "O85 1.61, O78 1.61, O57 1.62, Cl101 2.01", "Cl101": "Si81 2.01"}, "bader_charges_e": {"Si81": 3.3, "Cl101": -0.78}, "gap_eV": {"r²SCAN+rVV10": 6.78, "HSE06-D3(BJ)": 7.74}, "band_edges_from_the_vacuum_eV": {"r²SCAN+rVV10": {"highest_filled": -8.57, "lowest_empty": -1.79}, "HSE06-D3(BJ)": {"highest_filled": -9.26, "lowest_empty": -1.52}}, "dipole_e_Å": -0.64}, {"state": "the arriving gas", "is": "a molecule of H₂O", "lengths_Å": {"O105–H106": 0.96}, "stiff_vibrations_per_cm": [1642, 3811, 3913], "bonded_neighbours_Å": {"O105": "H106 0.96, H107 0.96", "H106": "O105 0.96"}, "bader_charges_e": {"O105": -1.13, "H106": 0.57}, "homo_lumo_gap_eV": {"r²SCAN+rVV10": 7.22, "HSE06-D3(BJ)": 7.97}}, {"state": "the adsorbed complex", "is": "a minimum off the path, the lowest that was found with the gas whole, which may lie at another site", "energy_eV": -0.29, "lengths_Å": {"O105–H106": 0.96, "O105–Si81": 3.06, "H106–O86": 2.29}, "stiff_vibrations_per_cm": [1631, 3777, 3886], "bonded_neighbours_Å": {"Si81": "O85 1.61, O78 1.61, O57 1.63, Cl101 2.02", "O86": "Si82 1.61, Si62 1.62", "O105": "H107 0.96, H106 0.96", "H106": "O105 0.96"}, "bader_charges_e": {"Si81": 3.3, "O86": -1.68, "O105": -1.16, "H106": 0.58, "sum over the atoms from the gas": 0.0}, "gap_eV": {"r²SCAN+rVV10": 6.08, "HSE06-D3(BJ)": 7.21}, "dipole_e_Å": -0.43}, {"state": "the path's start", "is": "a minimum", "energy_eV": 0.45, "lengths_Å": {"Si81–O105": 1.82, "Cl101–H106": 2.25, "O105–H106": 0.97, "Si81–Cl101": 2.23}}, {"state": "the saddle", "is": "a saddle", "energy_eV": 0.55, "lengths_Å": {"Si81–O105": 1.74, "Cl101–H106": 1.79, "O105–H106": 1.05, "Si81–Cl101": 2.54}, "angles_deg": {"H106–O105–Si81": 102, "Cl101–Si81–O105": 71, "O105–H106–Cl101": 128, "Si81–Cl101–H106": 58}, "imaginary_wavenumber_per_cm": 257, "stiff_vibrations_per_cm": [2414, 3505], "bonded_neighbours_Å": {"Si81": "O85 1.61, O78 1.61, O57 1.66, O105 1.74, Cl101 2.54", "Cl101": "Si81 2.54", "O105": "H107 0.98, H106 1.05, Si81 1.74", "H106": "O105 1.05"}, "bader_charges_e": {"Si81": 3.33, "Cl101": -0.7, "O105": -1.39, "H106": 0.64}, "gap_eV": {"r²SCAN+rVV10": 5.28, "HSE06-D3(BJ)": 6.19}, "dipole_e_Å": -0.66}, {"state": "the path's end", "is": "a minimum", "energy_eV": -0.46, "lengths_Å": {"Si81–O105": 1.62, "Cl101–H106": 1.29, "O105–H106": 1.96, "Si81–Cl101": 3.74}, "stiff_vibrations_per_cm": [2768, 3826], "bonded_neighbours_Å": {"Si81": "O85 1.61, O78 1.62, O57 1.62, O105 1.62", "Cl101": "H106 1.29", "O105": "H107 0.96, Si81 1.62", "H106": "Cl101 1.29"}, "bader_charges_e": {"Si81": 3.36, "Cl101": -0.36, "O105": -1.43, "H106": 0.34}, "gap_eV": {"r²SCAN+rVV10": 6.1, "HSE06-D3(BJ)": 7.05}, "dipole_e_Å": -0.7}, {"state": "the surface after the step", "is": "a minimum", "lengths_Å": {"Si81–O105": 1.61}, "stiff_vibrations_per_cm": [3852], "bonded_neighbours_Å": {"Si81": "O105 1.61, O85 1.61, O78 1.62, O57 1.63", "O105": "H107 0.96, Si81 1.61"}, "bader_charges_e": {"Si81": 3.35, "O105": -1.44}, "gap_eV": {"r²SCAN+rVV10": 6.75, "HSE06-D3(BJ)": 7.71}, "band_edges_from_the_vacuum_eV": {"r²SCAN+rVV10": {"highest_filled": -8.53, "lowest_empty": -1.78}, "HSE06-D3(BJ)": {"highest_filled": -9.23, "lowest_empty": -1.52}}, "dipole_e_Å": -0.6}, {"state": "the leaving gas", "is": "a molecule of HCl", "lengths_Å": {"Cl101–H106": 1.28}, "stiff_vibrations_per_cm": [2972], "bonded_neighbours_Å": {"Cl101": "H106 1.28", "H106": "Cl101 1.28"}, "bader_charges_e": {"Cl101": -0.29, "H106": 0.29}, "homo_lumo_gap_eV": {"r²SCAN+rVV10": 7.78, "HSE06-D3(BJ)": 8.29}}]}, "structures": {"about": "Positions in Å of the reacting groups and the atoms that hold them, with the vacuum along +z. The minima and saddles are r²SCAN+rVV10's. The slab is periodic in its plane, so two bonded atoms may be printed a cell apart.", "the path's start": "O57 5.40 11.00 11.92; O78 4.02 13.02 12.31; Si81 5.29 12.30 13.02; O85 6.78 12.92 12.77; Cl101 5.02 13.55 14.84; O105 5.11 11.00 14.28; H106 4.87 11.34 15.16; H107 4.97 10.04 14.12", "the saddle": "O57 5.38 11.01 11.84; O78 3.98 13.03 12.33; Si81 5.27 12.27 12.91; O85 6.71 12.99 12.79; Cl101 4.89 13.67 15.00; O105 5.14 11.21 14.29; H106 4.89 11.88 15.06; H107 4.88 10.27 14.25", "the path's end": "O57 5.36 11.01 11.78; O78 3.95 13.11 12.36; Si81 5.23 12.24 12.82; O85 6.56 13.14 12.83; Cl101 5.07 14.65 15.68; O105 5.06 11.73 14.36; H106 5.06 13.38 15.42; H107 4.32 11.15 14.56"}, "notes_on_the_results": {"doubts": ["The path's start lies 0.75 eV above the adsorbed complex. No path up to it was converged, so a higher saddle may lie there."]}, "run_times": ["search for the step's paths with the learned potential PET-MAD and D3(BJ) (107 atoms): 2,863 s on 16 vCPUs (AMD EPYC).", "starts for a second search with the learned potential PET-MAD and D3(BJ) (107 atoms): 341 s on 8 vCPUs (AMD EPYC).", "searches for saddles and their ends with a learned potential, and not DFT (107 atoms): 48 s on one shared H100.", "single points on a second search's paths with the learned potential PET-MAD and D3(BJ) (107 atoms): 70 s on 4 vCPUs (Intel Xeon).", "r²SCAN+rVV10 relaxation, with the learned potential PET-MAD choosing the steps, 8 runs (104 to 107 atoms): 52 to 151 s each on 16 vCPUs (AMD EPYC, Intel Xeon, Intel Xeon 6975P-C).", "r²SCAN+rVV10 single point, with a search for lower electronic states, 11 runs (104 to 107 atoms): 48 to 160 s each on 16 vCPUs (AMD EPYC, AMD EPYC 9755, Intel Xeon, Intel Xeon 6975P-C).", "r²SCAN+rVV10 relaxation of a molecule in the DFT code, with the learned potential PET-MAD choosing the steps, 2 runs (2 to 3 atoms): 9 to 30 s each on 8 vCPUs (AMD EPYC, Intel Xeon).", "r²SCAN+rVV10 single point of a molecule in the DFT code, with a search for lower electronic states, 2 runs (2 to 3 atoms): 13 to 42 s each on 8 vCPUs (AMD EPYC, Intel Xeon).", "r²SCAN+rVV10 search for saddles and their ends in the DFT code, with the learned potential PET-MAD choosing the steps (107 atoms): 848 s on 16 vCPUs (AMD EPYC).", "search for the lowest product with the learned potential PET-MAD and D3(BJ) (107 atoms): 338 s on 16 vCPUs (Intel Xeon).", "first guesses at the step's saddles with the learned potential PET-MAD and D3(BJ) (107 atoms): 419 s on 16 vCPUs (AMD EPYC).", "relaxations with a learned potential, and not DFT (105 atoms): 24 s on one shared H100.", "checks of the proposed structures with the learned potential PET-MAD and D3(BJ) (107 atoms): 24 s on 8 vCPUs (Intel Xeon).", "rev-vdW-DF2 single point of a molecule in the DFT code, with a search for lower electronic states, 2 runs (2 to 3 atoms): 9 to 19 s each on 8 vCPUs (AMD EPYC, AMD EPYC 9755).", "RPBE single point of a molecule in the DFT code, with a search for lower electronic states, 2 runs (2 to 3 atoms): 6 to 12 s each on 8 vCPUs (AMD EPYC, Intel Xeon).", "HSE06-D3(BJ) single point of a molecule in the DFT code, with a search for lower electronic states, 2 runs (2 to 3 atoms): 11 to 21 s each on 8 vCPUs (AMD EPYC, Intel Xeon).", "ωB97M-V single point of a molecule in the DFT code, with a search for lower electronic states, 2 runs (2 to 3 atoms): 30 to 65 s each on 8 vCPUs (AMD EPYC, AMD EPYC 9755).", "rev-vdW-DF2 single point, with a search for lower electronic states (104 atoms): 90 s on 16 vCPUs (Intel Xeon).", "RPBE single point, with a search for lower electronic states (104 atoms): 34 s on 16 vCPUs (Intel Xeon).", "HSE06-D3(BJ) single point, with a search for lower electronic states (104 atoms): 292 s on 16 vCPUs (AMD EPYC).", "ωB97M-V single point, with a search for lower electronic states (104 atoms): 1,477 s on 16 vCPUs (Intel Xeon).", "rev-vdW-DF2 single points on 4 structures in the DFT code, with a search for lower electronic states (107 atoms): 208 s on 16 vCPUs (Intel Xeon).", "RPBE single points on 4 structures in the DFT code, with a search for lower electronic states (107 atoms): 166 s on 16 vCPUs (Intel Xeon).", "HSE06-D3(BJ) single points on 4 structures in the DFT code, with a search for lower electronic states (107 atoms): 994 s on 16 vCPUs (Intel Xeon).", "ωB97M-V single points on 4 structures in the DFT code, with a search for lower electronic states (107 atoms): 3,506 s on 16 vCPUs (Intel Xeon).", "r²SCAN+rVV10 force constants by finite differences in the DFT code, 5 runs (104 to 107 atoms): 305 to 822 s each on 16 vCPUs (AMD EPYC, Intel Xeon, Intel Xeon 6975P-C).", "r²SCAN+rVV10 force constants by finite differences in the DFT code, 2 runs (2 to 3 atoms): 32 to 48 s each on 8 vCPUs (AMD EPYC, Intel Xeon).", "single points of a molecule or a capped cluster in HSE06-D3(BJ), ωB97M-V, r²SCAN+rVV10, in a triple-zeta basis, in the DFT code, 7 runs (2 to 11 atoms): 2 to 10 s each on 8 vCPUs (AMD EPYC, Intel Xeon).", "CCSD(T) of a molecule or a capped cluster in a triple-zeta basis, with MP2 in a quadruple-zeta one, in the DFT code, 4 runs (2 to 9 atoms): 3 to 45 s each on 8 vCPUs (AMD EPYC, Intel Xeon).", "CCSD(T) of a molecule or a capped cluster in a triple-zeta basis, with MP2 in a quadruple-zeta one, in the DFT code, 3 runs (11 atoms): 20 to 51 s each on 16 vCPUs (AMD EPYC, Intel Xeon)."]}